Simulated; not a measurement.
{"formula": "InAl3N4", "space_group": "Cm", "property": "point defect", "of": {"defect": "Al on In's site"}, "method": {"name": "r²SCAN supercell at one k-point, searched from several starting structures in PBEsol, corrected for its size, and set against HSE06's band edges", "program": "VASP 6.6.1, with our DFT code for the band edges and the permittivity, and pydefect 0.10.1 for the correction", "known_error": "This sort of defect wasn't checked systematically, but donors' levels deeper than 0.1 eV were 0.4 eV from measured ones on average, and anion vacancies' 0.6 eV; formation energies were 0.5 eV off for Schottky and Frenkel pairs, nearly all in halides, and a like calculation of neutral oxygen vacancies was 0.8 eV off."}, "notes": ["Charges from +2 to −2 were calculated, in a supercell of 72 atoms whose images lie 9.6 Å apart. There, at one mean-value k-point, away from Γ, VASP relaxed 15 defect structures with PBEsol, and then, with r²SCAN, the best at each charge that the defect held. A relaxation stops, often at its first step in the second functional, once it is predicted to gain under 4 meV more in the first or 8 meV in the second, and that gain is counted. One that runs out of steps may have up to 50 meV left. The size correction (after Kumagai and Oba) uses a static permittivity of 8.7 to 9.7 by axis.", "An electron that might trap itself beside it wasn't sought. Only the nearest neighbours are listed, so longer bonds may be left out. HSE06 often makes so wide a gap too narrow, by a few tenths of an eV or, in the widest, by over 2 eV, so levels may lie further from one edge or both than is given, and one just inside the true gap may be missed. The edges' error also passes into the formation energies of charged states, and of those with a shallow or localised carrier.", "The remaining notes are on the crystal's structure and ground state.", "The gap in r²SCAN is typically 20 to 30% too narrow, by our tests."], "caution": "Some of these results are doubtful; see the notes after them.", "structure": {"cell": {"a": 11.774, "b": 3.202, "c": 5.575, "beta": 117.84}, "sites": [["In", "2a", 0, 0, 0], ["Al", "2a", 0.2443, 0, 0.5813], ["Al", "2a", 0.4968, 0, 0.5036], ["Al", "2a", 0.7546, 0, 0.0932], ["N", "2a", 0.2037, 0, 0.2049], ["N", "2a", 0.4232, 0, 0.734], ["N", "2a", 0.6861, 0, 0.6944], ["N", "2a", 0.9375, 0, 0.2983]], "relaxed_in": "r²SCAN", "starting_structure": "an ordered model of a disordered alloy, made by putting other elements into a structure from the Materials Project or the Crystallography Open Database and relaxing it with the learned potential PET-OMat"}, "values": {"host_band_gap_eV": 3.5, "stable_charges": [0], "transition_levels": [], "formation_energy_with_fermi_level_at_valence_band_top_eV": {"0": -0.7}, "formation_energy_with_fermi_level_in_mid_gap_eV": -0.7, "growth_for_these_energies": {"chemical_potentials_from_elements_at_0_K_eV": {"Al": -3.06, "In": 0.0}, "in_equilibrium_with": ["the phases into which the crystal would decompose, in its place", "elemental In", "solid AlN from the Materials Project"]}}, "ground_state": {"method": "r²SCAN", "program": "our DFT code", "energy_above_hull_meV_per_atom": 85, "magnetic_order": "none"}, "repeats": [{"of": "the study of a defect", "report": ["With r²SCAN, our DFT code recomputed the charge states that are stable or nearly so, on VASP's structures, with its own PAW files and elemental energies. The conditions of growth, the permittivity and HSE06's shift of the band edges weren't recomputed. Our DFT code's orbitals weren't examined, so VASP's runs decide which states count, and which of them move with a band edge. VASP's values are in brackets. Counting from the valence-band top, it has no level in the gap. The defect's formation energy in mid-gap is −0.61 eV (−0.70 eV).", "VASP finds no donor level, and the states that our DFT code repeated give none. VASP finds no acceptor level, and the states that our DFT code repeated give none."], "run_times": {"this_calculation": ["Our DFT code, r²SCAN single point, 2 runs (72 atoms, 1 k-point): 13 s each on 4 vCPUs (AMD EPYC).", "Our DFT code, r²SCAN single point with band energies (8 atoms, 225 k-points, bands at 26 k-points): 8 s on 4 vCPUs (AMD EPYC).", "Together these used 2.3 vCPU-minutes."]}}], "notes_on_the_results": {"notes": ["Its formation energy is below zero at every Fermi level, so either the crystal takes up this defect in bulk, or a competing phase that would limit it isn't listed.", "Aligned by the mean electrostatic potential, HSE06's valence-band top lies 0.62 eV below r²SCAN's, and its conduction-band bottom 0.11 eV above r²SCAN's, whose gap is 2.77 eV with the supercell's settings. Unless it is said below, a deep level stays put while those edges move, so its depth changes by that edge's shift.", "The defect is neutral at every Fermi level, with no level in the gap.", "At a charge of 0, it has 4 N at 1.87 to 1.93 Å, where In had 4 N at 2.08 to 2.12 Å.", "By these energies the crystal can't form from N₂ at 1000 K and 1 bar (−1.03 eV for N), so, of the growths that its competing phases allow, the one that needs the least of that gas is taken, whether or not it is the best. These energies put the crystal 85 meV per atom above its competing phases of other formulas, so it is taken as level with them, which narrows the chemical potentials' range or fixes them.", "With the Fermi level at the valence-band top, the formation energy is 1.43 eV at a charge of +2. By these runs that charge is never stable, and in a larger cell the defect may not keep it.", "No growth is in equilibrium with so unstable a crystal. Its own atoms' chemical potentials are on average 0.08 eV higher than those that are used, and one element's may be several times that, which would shift the formation energies, but not the levels."]}, "run_times": {"this_property": ["Our DFT code, r²SCAN single point (8 atoms, 96 k-points): 5 s on 4 vCPUs (AMD EPYC).", "Our DFT code, HSE06 single point with band energies (8 atoms, 108 k-points, bands at 1 k-point): 18 s on 16 vCPUs (AMD EPYC).", "Our DFT code, r²SCAN single point with band energies (8 atoms, 225 k-points, bands at 4 k-points): 6 s on 4 vCPUs (AMD EPYC).", "Our DFT code, r²SCAN DFPT Γ-point phonons, permittivity and Born charges with their ground state (8 atoms, 160 k-points, further k-points of its own for the field's response): 17 s on 16 vCPUs (AMD EPYC).", "pydefect, finite-size charge corrections, 16 runs: 2 to 3 s each on 4 vCPUs (Intel Xeon), summing to 33 s.", "Its runs, timed or not, include those on the perfect crystal, and any on an element, but not those behind its hull of competing phases."]}}